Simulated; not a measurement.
{"formula": "BaAg2MgV2O8", "space_group": "P-3", "property": "electronic permittivity and Born charges", "method": {"name": "HSE06 perturbation theory, with the ions held, on the structure from r²SCAN", "program": "dft", "known_error": "In our tests of HSE06 on 19 crystals without moments, the electronic permittivity was typically 2% from the measured one, and at worst 35% too low."}, "notes": ["The indices and the reflectance, at normal incidence, hold well below the gap and above the vibrations, and the polarisability is by Clausius and Mossotti's relation. A single permittivity is a mean over directions, and the single index and the reflectance follow from the mean electronic permittivity. The principal indices are listed lowest first, and the birefringence is their spread.", "Tensors have x along a and y in the plane of a and b, and a Born tensor is that of the atom at its site's listed position, with a row for each direction of the field. An element's sites are numbered in the structure's order.", "The structure's stability wasn't tested in HSE06.", "The remaining notes are on the crystal's structure and ground state.", "r²SCAN puts Cu's and Ag's filled d levels too high, so such a compound's gap is typically 0.8 to 1.5 eV too narrow, and can close."], "structure": {"cell": {"a": 5.509, "c": 7.215}, "sites": [["Ag", "2d", "1/3", "2/3", 0.3174], ["Ba", "1a", 0, 0, 0], ["Mg", "1b", 0, 0, 0.5], ["V", "2d", "1/3", "2/3", 0.7489], ["O", "2d", "1/3", "2/3", 0.9815], ["O", "6g", 0.0897, 0.3332, 0.6757]], "relaxed_in": "r²SCAN", "starting_structure": "a calculated one from the Materials Cloud three-dimensional crystals database, as copied in the data set Massive Atomic Diversity"}, "values": {"electronic_permittivity": 3.93, "refractive_index": 1.98, "principal_refractive_indices": [1.977, 1.977, 1.994], "birefringence": 0.018, "reflectance_below_the_gap": 0.109, "electronic_polarisability_Å3_per_formula_unit": 22.4, "electronic_permittivity_tensor": [[3.91, 0, 0], [0, 3.91, 0], [0, 0, 3.98]], "born_charges_e": [{"site": "Ag", "mean": 1.28, "tensor": [[1.29, -0.18, 0], [0.18, 1.29, 0], [0, 0, 1.26]]}, {"site": "Ba", "mean": 2.76, "tensor": [[2.85, 0.13, 0], [-0.13, 2.85, 0], [0, 0, 2.59]]}, {"site": "Mg", "mean": 2.8, "tensor": [[2.81, 0.43, 0], [-0.43, 2.81, 0], [0, 0, 2.76]]}, {"site": "V", "mean": 3.82, "tensor": [[3.82, 0.27, 0], [-0.27, 3.82, 0], [0, 0, 3.83]]}, {"site": "O1", "mean": -1.71, "tensor": [[-0.97, 0.02, 0], [-0.02, -0.97, 0], [0, 0, -3.19]]}, {"site": "O2", "mean": -2.06, "tensor": [[-1.58, -0.71, -0.22], [-0.45, -3.07, -0.51], [-0.16, -0.57, -1.53]]}]}, "ground_state": {"method": "r²SCAN", "program": "dft", "energy_above_hull_meV_per_atom": 0, "magnetic_order": "none"}, "notes_on_the_results": {"notes": ["The field's k-mesh was a little too coarse. So the response is corrected by two thirds of the change that r²SCAN shows from that mesh to a converged one, since HSE06's electronic permittivity changed by about that share in our tests. Uncorrected, its mean is 3.91."]}, "run_times": {"this_property": ["HSE06 single point (14 atoms, 18 k-points): 45 s on 16 vCPUs (Intel Xeon).", "HSE06 DFPT permittivity and Born charges with their ground state (14 atoms, 18 k-points): 3.1 min on 16 vCPUs (Intel Xeon).", "r²SCAN DFPT permittivity and Born charges with their ground state (14 atoms, 18 k-points): 94 s on 4 vCPUs (Intel Xeon).", "r²SCAN DFPT permittivity and Born charges with their ground state (14 atoms, 4×4×4 k-mesh, 4×4×4 k-mesh for the field's response in a reduced basis): 96 s on 16 vCPUs (AMD EPYC).", "Together these used 93 vCPU-minutes."]}}